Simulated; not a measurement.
{"formula": "C16H18Cu3N2O18P4", "space_group": "P-1", "property": "magnetic ground state among collinear orders", "method": {"name": "r²SCAN+rVV10", "program": "dft", "known_error": "On insulators without a U in our tests, it told rightly whether a magnet has a net moment or is an antiferromagnet in 124 of 135, missed measured ordered moments by 0.4 μB on average, and gave an order to 9 of 22 that really have none. Its competing phases and elements may have used any of our builds. Put on one zero, their energies agreed within 0.13 meV per atom in nine of ten, but about one magnetic run in fifty ended in another state."}, "notes": ["The moments are spins alone, and a site's is that within a sphere whose radius is about 0.4 of its atom's shortest bond.", "A label such as Cu1 counts that element's sites, in the structure's order.", "r²SCAN binds monovalent Cu in oxides too weakly against divalent Cu and the metal, by about 0.1 eV for each Cu atom in our test against measurement. So it makes Cu₂O unstable against CuO and Cu, though the real one is stable.", "Without a U, the gap in r²SCAN+rVV10 of a compound with moments on an open d shell can be several times too narrow."], "caution": "Some of these results are doubtful; see the notes after them.", "structure": {"cell": {"a": 8.286, "b": 8.754, "c": 9.615, "alpha": 109.36, "beta": 100.13, "gamma": 108.46}, "sites": [["N", "2i", 0.2433, 0.5332, 0.1084], ["H", "2i", 0.1286, 0.5056, 0.6126], ["H", "2i", 0.1528, 0.8949, 0.4765], ["H", "2i", 0.157, 0.4098, 0.0922], ["H", "2i", 0.2098, 0.6483, 0.3216], ["H", "2i", 0.2823, 0.43, 0.8956], ["H", "2i", 0.3506, 0.9708, 0.922], ["H", "2i", 0.4236, 0.8638, 0.7698], ["H", "2i", 0.4246, 0.9504, 0.3728], ["H", "2i", 0.4918, 0.2824, 0.0644], ["Cu", "1a", 0, 0, 0], ["Cu", "2i", 0.2739, 0.2444, 0.5227], ["C", "2i", 0.1905, 0.9022, 0.6897], ["C", "2i", 0.279, 0.673, 0.2406], ["C", "2i", 0.3214, 0.5483, 0], ["C", "2i", 0.3735, 0.9663, 0.8126], ["C", "2i", 0.4002, 0.8379, 0.2682], ["C", "2i", 0.4459, 0.71, 0.0244], ["C", "2i", 0.4842, 0.4402, 0.4154], ["C", "2i", 0.4897, 0.8584, 0.1605], ["P", "2i", 0.0328, 0.7084, 0.7029], ["P", "2i", 0.0955, 0.071, 0.7282], ["O", "2i", 0.0097, 0.2262, 0.1457], ["O", "2i", 0.0992, 0.0119, 0.3765], ["O", "2i", 0.1131, 0.1374, 0.9009], ["O", "2i", 0.1248, 0.3898, 0.4444], ["O", "2i", 0.1327, 0.5864, 0.7173], ["O", "2i", 0.2098, 0.2228, 0.6979], ["O", "2i", 0.2139, 0.8502, 0.5409], ["O", "2i", 0.3979, 0.2768, 0.3704], ["O", "2i", 0.4527, 0.4846, 0.6654]], "relaxed_in": "r²SCAN+rVV10", "starting_structure": "a measured one from the Crystallography Open Database"}, "values": {"magnetic_order": "antiferromagnetic", "kind_of_order_is_decided_in_this_method": true, "net_moment_μB_per_formula_unit": 0.0, "site_moments_μB": {"Cu1": [0.7, -0.7], "Cu2": [0.69, -0.69], "O1": [0.05, -0.05], "O2": [0.04, -0.04], "O3": [0.05, -0.05], "O6": [0.04, -0.04], "O8": [0.04, -0.04], "O9": [0.05, -0.05]}, "list_of_orders": [{"order": "the ground state's order (spins opposed in none of the Cu1–Cu2 pairs at 4.56 Å, all of the Cu2–Cu2 pairs at 4.99 Å, all at 5.05 Å and all at 6.49 Å)", "energy_meV_per_magnetic_atom": -23}, {"order": "spins opposed in none of the Cu1–Cu2 pairs at 4.56 Å, all of the Cu2–Cu2 pairs at 4.99 Å, all at 5.05 Å and none at 6.49 Å", "energy_meV_per_magnetic_atom": -23}, {"order": "spins opposed in all of the Cu1–Cu2 pairs at 4.56 Å, none of the Cu2–Cu2 pairs at 4.99 Å, all at 5.05 Å and none at 6.49 Å", "energy_meV_per_magnetic_atom": -23}, {"order": "parallel spins", "energy_meV_per_magnetic_atom": 0}]}, "ground_state": {"method": "r²SCAN+rVV10", "program": "dft", "energy_above_hull_meV_per_atom": 210}, "notes_on_the_results": {"notes": ["By their coarse meshes of k-points, the list's energies can be several meV off.", "Its volume ends 5% smaller than in the measured structure from which it began. The calculation leaves out thermal and zero-point expansion.", "Spins are parallel out to 4.56 Å, and opposed in all of the Cu2–Cu2 pairs at 4.99 Å and in all at 5.05 Å.", "This is the lowest state found from 18 collinear starts. The list's distances and energies, per Cu, are from rougher runs with fewer k-points, on the structure relaxed from parallel spins. With the two compared states relaxed and with the full k-points, this state lies 24 meV per Cu below parallel spins. The list leaves out further states, from −23 up."]}}